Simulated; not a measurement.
{"formula": "ScCu2Zn", "space_group": "Fm-3m", "property": "orbital make-up of the electronic states", "method": {"name": "r²SCAN, with Löwdin's projections of the states", "program": "our DFT code", "known_error": "In our tests on 61 crystals, our DFT code and VASP agreed within 0.05 eV on a centre and 1 point on a share nine times in ten, but another choice of orbitals often changes a share by 10 to 60% of itself, and typically moves a centre by 0.1 eV, or by 0.3 for an early metal's d and 0.7 for a metal's p."}, "notes": ["Our DFT code projects the states on free atoms' orbitals, made orthogonal by Löwdin's method, and our own script averages over energy, so counts and shares are approximate.", "A shell's centre is the mean energy of the middle 80% of its filled states, over all its element's atoms, and its marks are the means around their 10% and 90% points. Its count includes its share of the bonds, so a formally empty shell has one too.", "In our tests against measurement (in arXiv:1505.05245 and arXiv:2007.11150), r²SCAN put the d states of Zn and Cd 1.6 to 3.2 eV too high.", "Energies are from the Fermi level, and states are counted down to −12 eV, or −17 for Sc 3d and Zn 3d. A shell may have gaps between its marks, so its centre is a mean and needn't be a level. Weight in a distant band can pull a mark far out, and the centre too.", "Densities of states are of both spins, and are converged to about 5%, except beside narrow peaks and in dips. Those at the Fermi level are averaged over about 0.1 eV, so beside a steep edge they take in its tail.", "The rest of the states lies in shells that aren't named, such as most elements' outer s, or in no orbital, as between the atoms. Most metals' empty p shells aren't projected on, so their neighbours' counts and shares take in part of that weight.", "The d shell of Sc is wide enough to take in part of the neighbours' states, so its weight in the filled states and at the Fermi level can be too high."], "structure": {"cell": {"a": 6.129}, "sites": [["Sc", "4a", 0, 0, 0], ["Cu", "8c", 0.25, 0.25, 0.25], ["Zn", "4b", 0.5, 0.5, 0.5]], "relaxed_in": "r²SCAN", "starting_structure": "a calculated one from the Materials Project"}, "values": {"filled_shells": {"Sc 3d": {"electrons_per_atom": 2.2, "centre_eV": -2.11, "lower_mark_eV": -5.1, "upper_mark_eV": -0.2}, "Cu 3d": {"electrons_per_atom": 9.7, "centre_eV": -3.29, "lower_mark_eV": -4.0, "upper_mark_eV": -2.6}, "Zn 3d": {"electrons_per_atom": 10.0, "centre_eV": -7.2, "lower_mark_eV": -7.3, "upper_mark_eV": -7.0}}, "states_at_the_fermi_level_per_eV_per_atom": 0.57, "mean_states_per_eV_per_atom_in_ranges_from_the_fermi_level": {"−1.5 to 0 eV": 0.46, "−0.3 to 0 eV": 0.53, "0 to 0.3 eV": 0.54, "0 to 1.5 eV": 0.34}, "shares_at_the_fermi_level_percent": {"Sc 3d": 55, "Cu 3d": 11, "the rest": 33}, "states_at_the_fermi_level_per_eV_per_atom_of_its_element": {"Sc 3d": 1.25, "Cu 3d": 0.13, "Zn 3d": 0.011}}, "ground_state": {"method": "r²SCAN", "program": "our DFT code", "energy_above_hull_meV_per_atom": 26, "magnetic_order": "none"}, "notes_on_the_results": {"notes": ["Within 1.5 eV of the Fermi level the density of states, per eV and atom and averaged over about 0.1 eV, is highest (0.58) at +0.05 eV. Within 1.5 eV of the Fermi level it is lowest (0.21) at +0.95 eV."]}, "run_times": {"this_property": ["Our DFT code, r²SCAN single point with density of states (4 atoms, 10×10×10 k-mesh, 19×19×19 k-mesh for the density of states): 12 s on 4 vCPUs (AMD EPYC)."]}}